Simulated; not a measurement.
{"formula": "Zr3Co3Ga", "space_group": "Cmcm", "property": "Bader charges", "method": {"name": "r²SCAN, with Bader's analysis of the density", "program": "our DFT code", "known_error": "In our tests on over 100 crystals, our DFT code's and VASP's mean charges of an element differed by 0.01 e in the median, and by about 0.3 e at most, in perchlorates, where our DFT code's match a calculation with all the electrons."}, "notes": ["Sites are numbered by element in the order of the structure's list, and are given only where an element's atoms differ by 0.05 e or more.", "A Bader charge is not an oxidation state: in a salt it's usually smaller, and in an alloy it also counts how the atoms share the space.", "Our own script averages the atoms' charges, and gives any maximum of the density on a bond between two like atoms of a non-metal or metalloid to those atoms.", "Electrons between the atoms, as in an electride, count as an atom's unless the density has a maximum there.", "The remaining notes are on the crystal's structure and ground state.", "r²SCAN puts the magnetic metals Cr, Fe and Co too low in energy beside many of their compounds, so one that has been made can seem unstable, most of all where that element is among its competing phases."], "structure": {"cell": {"a": 4.003, "b": 9.091, "c": 12.198}, "sites": [["Zr", "4c", 0, 0.0121, 0.25], ["Zr", "8f", 0, 0.298, 0.1052], ["Co", "4c", 0, 0.74, 0.25], ["Co", "8f", 0, 0.4092, 0.5935], ["Ga", "4a", 0, 0, 0]], "relaxed_in": "r²SCAN", "starting_structure": "a calculated one from the Alexandria database"}, "values": {"mean_charges_e": {"Zr": 1.38, "Co": -1.25, "Ga": -0.39}, "charges_of_unlike_sites_e": {"Zr1": 1.34, "Zr2": 1.4, "Co1": -1.41, "Co2": -1.17}, "mean_basin_volumes_Å3": {"Zr": 14.7, "Co": 16.9, "Ga": 16.1}}, "ground_state": {"method": "r²SCAN", "program": "our DFT code", "energy_above_hull_meV_per_atom": 86, "magnetic_order": "none"}, "run_times": {"this_property": ["Our DFT code, r²SCAN single point with Bader charges (14 atoms, 384 k-points): 33 s on 16 vCPUs (AMD EPYC)."]}}